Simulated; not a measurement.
{"formula": "YCuGe", "space_group": "P6_3/mmc", "property": "phonon-limited electrical resistivity", "method": {"name": "Harmonic phonons and their coupling to the electrons by linear response in r²SCAN, without spin–orbit coupling, and then the Boltzmann equation, whose result our own script scales to the converged plasma energy", "program": "dft", "known_error": "In our tests it gave 0.35 to 1.6 times the measured resistivities of 37 compounds, and typically 0.85 times."}, "notes": ["The mesh of phonons stands for a supercell 13 Å wide. The electrons' smearing of 0.4 eV, with which the phonons were calculated, can hide a weak charge-density wave. For the sums over the Fermi surface, the phonons and their coupling were interpolated onto a much denser mesh.", "The resistivity that is given without an axis is the inverse of the conductivity's mean over directions, the mean free path is a mean too, and the plasma energy a root mean square.", "In our tests on 20 superconductors, λ in r²SCAN was typically 1.5 times the value inferred from experiment."], "caution": "Some of these results are doubtful; see the notes after them.", "values": {"resistivity_300K_microohm_cm": 49, "resistivity_by_axis_300K_microohm_cm": {"a": 37, "c": 130}, "resistivity_rise_300K_percent_per_K": 0.35, "resistivity_77K_microohm_cm": 8.6, "resistivity_of_8nm_wire_along_best_of_three_axes_300K_microohm_cm": 70, "current_weighted_mean_free_path_300K_nm": 12, "drude_lifetime_300K_fs": 14, "electronic_thermal_conductivity_by_wiedemann_franz_300K_W_per_m_K": 15, "plasma_energy_eV": 2.6, "plasma_energy_by_axis_eV": {"a": 3.0, "c": 1.7}, "root_mean_square_fermi_speed_1e6_m_per_s": 0.37, "states_of_both_spins_at_fermi_level_per_eV_per_atom": 0.37, "electron_phonon_coupling_lambda": 0.34, "transport_electron_phonon_coupling": 0.36, "phonon_energy_below_which_half_of_the_transport_coupling_lies_meV": 15, "phonon_energy_below_which_half_of_the_resistivity_at_77K_lies_meV": 13}, "structure": {"cell": {"a": 4.181, "c": 7.581}, "sites": [["Y", "2a", 0, 0, 0], ["Cu", "2c", "1/3", "2/3", 0.25], ["Ge", "2d", "1/3", "2/3", 0.75]], "relaxed_in": "r²SCAN", "starting_structure": "a calculated one from the Open Quantum Materials Database"}, "ground_state": {"method": "r²SCAN", "program": "dft", "energy_above_hull_meV_per_atom": 0, "magnetic_order": "none"}, "notes_on_the_results": {"notes": ["In μΩ cm, the resistivity is 1207 times the transport coupling, λ_tr, over the square of the plasma energy in eV, times 0.97 for how fully 300 K excites the phonons, and times 0.81 for the rest: the current favours the states that scatter least, and the bands change within kT of the Fermi level. The rise with temperature and the value at 77 K are by Ziman's formula, which at 77 K lay 10 to 80% above the full Boltzmann equation in our tests.", "The wire is a square one along a, the best of three directions at right angles, whose walls scatter every electron diffusely. Wires in other directions may differ: in our two tests on cubic metals, they gave up to 7% more in NiAl, and about twice as much in ReO₃.", "The mean free path isn't scaled to the converged plasma energy, and its convergence with the mesh for the Fermi surface wasn't checked. With an eighth of the points on the mesh for the Fermi surface, the resistivity comes out 4% lower, and changes by up to 4% along single directions, and the wire's differs by 3%. The full mesh's density of states is within 3% of the converged one. The phonons' own mesh wasn't refined. At q = (0.5, 0, 0) and q = (0.5, 0, 0.5) in the reciprocal axes of the cell that is given, where a distortion would double the primitive cell, the phonons are merely interpolated, so an instability there could be missed.", "The remaining notes are on the crystal's structure and ground state.", "Learned potentials relaxed some other structures of this formula and put them higher, and DFT didn't calculate them, so one may still be lower."]}, "run_times": {"this_property": ["r²SCAN single point, 2 runs (6 atoms): 6 s (108 k-points) and 15 s (1,008 k-points) on 4 vCPUs (Intel Xeon).", "r²SCAN relaxation (6 atoms, 405 k-points, 2 steps): 9 s on 4 vCPUs (Intel Xeon).", "r²SCAN DFPT electron–phonon coupling with its ground state, Boltzmann resistivity and Eliashberg equations (6 atoms, 486 k-points, 18-point q-mesh, 9,216-point fine k- and q-mesh): 11 min on 60 vCPUs (Intel Xeon).", "Together these used 11 vCPU-hours."]}}